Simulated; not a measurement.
{"formula": "K3Ce2YO6", "space_group": "C2/m", "property": "refractive index and optical absorption", "method": {"name": "r²SCAN+U by independent particles, moved to HSE06's gap, without excitons, local fields, phonons or spin–orbit coupling", "program": "dft", "known_error": "We have no test on magnets, and in our tests on 54 other crystals with direct gaps over 1.2 eV, it missed the refractive index measured below the gap by 3% on average."}, "notes": ["Spin–orbit coupling, which is left out, splits a partly filled f shell, and may change the gap and this spectrum markedly.", "The onsets share the error of HSE06's gap. We have no test on such magnets, and in our tests on 44 magnetic insulators of 3d metals HSE06 missed the measured gap by 0.7 eV on average.", "Coordinates of k are in the reciprocal axes of the conventional cell.", "The remaining notes are on the crystal's structure and ground state.", "In our tests on UO₂, CeO₂ and CeF₃, the gap in r²SCAN+U was about 1 to 3 eV too narrow (against the measured gaps in Chen and Kaltsoyannis, J. Phys. Chem. C 126, 11426, 2022; Lukens et al., Chemical Science, 2023; and Itoh et al., Journal of Luminescence, 2009).", "r²SCAN+U can choose the wrong magnetic order, or give one to a crystal that really has none."], "caution": "Some of these results are doubtful; see the notes after them.", "values": {"refractive_index_at_long_wavelengths": 1.82, "electronic_permittivity": 3.33, "refractive_index_at_589_nm": 1.86, "refractive_index_at_589_nm_by_polarisation": {"perpendicular to the ab plane": 1.81, "along b": 1.89, "along a": 1.89}, "birefringence_at_long_wavelengths": 0.081, "birefringence_at_589_nm": 0.085, "abbe_number": 25, "onset_of_direct_absorption_at_1_per_μm_eV": 2.92, "onset_above_band_gap_eV": 0.09, "onset_of_direct_absorption_at_10_per_μm_eV": 6.22, "direct_absorption_at_589_nm_per_μm": 0, "efficiency_of_an_ideal_solar_cell_0.5_μm_thick_by_direct_absorption_percent": 5.1}, "structure": {"cell": {"a": 6.222, "b": 10.776, "c": 6.545, "beta": 108.47}, "sites": [["K", "2a", 0, 0, 0], ["K", "4g", 0, 0.3354, 0], ["Ce", "4h", 0, 0.1668, 0.5], ["Y", "2d", 0, 0.5, 0.5], ["O", "4i", 0.2419, 0, 0.6898], ["O", "8j", 0.2241, 0.3393, 0.6902]], "relaxed_in": "r²SCAN+U (U = 1 eV on Ce)", "starting_structure": "a calculated one from the Alexandria database"}, "ground_state": {"method": "r²SCAN+U", "program": "dft", "energy_above_hull_meV_per_atom": 6, "magnetic_order": "antiferromagnetic"}, "notes_on_the_results": {"notes": ["Every transition is moved up by 1.48 eV, which makes the least direct gap 2.83 eV, as in HSE06. That is also its band gap.", "The transition across r²SCAN+U's least direct gap, at the zone-boundary point k = (0, 1, 0), is weak: its Kane energy 2|p|²/m is 0.03 eV, as a mean over polarisations. No transition at that point up to 3.0 eV higher has a mean Kane energy of 1 eV.", "The polarisations' onsets lie close together: their spread, from where one reaches 1 per μm to where all do, is 0.04 eV.", "Up to 10 eV, the mean ε₂, smoothed by 0.1 eV, has peaks of 0.38 at 3.6 eV, 3.6 at 7.8 eV and 3.8 at 8.4 eV.", "Sunlight (AM1.5G) offers 2.9 mA/cm² above the band gap of 2.83 eV, of which a film 500 nm thick on a mirror, with no reflection at its front, absorbs 2.2. With only the radiative loss of a perfect absorber with that gap, a film's efficiency would be 5.1%. That is as uncertain as the absorption near the edge.", "The shift exceeds the gap that it corrects, so the strength of the absorption near the edge is uncertain. Where that absorption is strong, the index is uncertain too, even at long wavelengths. In a magnet one shift for all transitions is crude, and those within an ion's own shell, which colour many such crystals, are missing. r²SCAN+U misplaces the f levels of Ce, so the transitions from or to them are unreliable."]}, "run_times": {"this_property": ["HSE06 single point with band energies (12 atoms, 36 k-points, bands at 3 k-points, spin-polarised): 3.1 min on 16 vCPUs (Intel Xeon).", "r²SCAN+U single point with independent-particle optics, 2 runs (12 atoms, 192 k-points, spin-polarised): 70 s (1 k-point for the optics, 46 empty bands) and 20 min (72 empty bands, k·p interpolation between the k-points) on 16 vCPUs (Intel Xeon).", "Together these used 6.5 vCPU-hours."]}}